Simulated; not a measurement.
{"formula": "MoS2", "space_group": "P6_3/mmc", "property": "dielectric response", "method": {"name": "r²SCAN perturbation theory for the field, and r²SCAN+rVV10 finite displacements for the vibrations, at 0 K", "program": "dft", "known_error": "In our tests against measurements, in r²SCAN, electronic permittivities over 5, in transition metals' compounds, were typically 16% too high (12 crystals), and static ones under 20 in those compounds were 13% off (10, mostly measured at room temperature)."}, "notes": ["In our tests on crystals that have gaps under 1.5 eV and no Pb or Bi, the electronic permittivity was up to 40% off.", "The indices and the reflectance, at normal incidence, hold well below the gap and above the vibrations, and the polarisability is by Clausius and Mossotti's relation. A single permittivity is a mean over directions, and the single index and the reflectance follow from the mean electronic permittivity. The principal indices are listed lowest first, and the birefringence is their spread.", "Tensors have x along a and y in the plane of a and b, and a Born tensor is that of the atom at its site's listed position, with a row for each direction of the field.", "The listed frequencies are harmonic, at Γ and transverse, with each degenerate set given once. Stability away from Γ wasn't calculated."], "caution": "The crystal's structure or ground state is in some doubt; see the notes after the results.", "structure": {"cell": {"a": 3.176, "c": 12.515}, "sites": [["Mo", "2b", 0, 0, 0.25], ["S", "4f", "1/3", "2/3", 0.1258]], "relaxed_in": "r²SCAN+rVV10", "starting_structure": "a calculated one from the Materials Project"}, "values": {"static_permittivity": 11.8, "electronic_permittivity": 11.7, "ionic_permittivity": 0.08, "refractive_index": 3.42, "principal_refractive_indices": [2.373, 3.837, 3.837], "birefringence": 1.464, "reflectance_below_the_gap": 0.3, "electronic_polarisability_Å3_per_formula_unit": 10.2, "static_permittivity_tensor": [[14.8, 0, 0], [0, 14.8, 0], [0, 0, 5.65]], "electronic_permittivity_tensor": [[14.7, 0, 0], [0, 14.7, 0], [0, 0, 5.63]], "born_charges_e": [{"site": "Mo", "mean": -0.7, "tensor": [[-0.85, 0, 0], [0, -0.85, 0], [0, 0, -0.4]]}, {"site": "S", "mean": 0.35, "tensor": [[0.43, 0, 0], [0, 0.43, 0], [0, 0, 0.2]]}], "infrared_active_frequencies_cm-1": [384, 470], "permittivity_that_each_adds": [0.08, 0.01], "other_optical_frequencies_cm-1": [25, 48, 284, 286, 385, 410, 416, 475], "highest_polar_longitudinal_frequency_cm-1": 471}, "measured": ["Measured: electronic permittivity 15.2 (single crystal, in the basal plane, oscillator fit to polarized infrared reflectance).", "Measured: electronic permittivity 15.2 (2H, in the basal plane, 298 K, Lorentz oscillator reflectance fit).", "Measured: electronic permittivity 6.25 (2H, single crystal, along c, 298 K, infrared reflectance).", "Measured: highest zone-centre phonon 470 cm⁻¹ (300 K, infrared reflectivity).", "Measured: refractive index 4.7 (hexagonal, at 589 nm, single value for anisotropic crystal).", "Measured: refractive index 4.7 (molybdenite, at 589.3 nm).", "Measured: size of the birefringence 1.34 (layered, uniaxial, at 1550 nm, optically negative, spectroscopic ellipsometry).", "Measured: size of the birefringence 2.3 (single crystal).", "Measured: static permittivity 15.4 (2H, in the basal plane, infrared reflectivity).", "Measured: static permittivity 6.28 (2H, along c, infrared reflectivity).", "Measured: static permittivity 6.28 (2H, single crystal, along c, 298 K, derived from single-oscillator fit, infrared reflectance)."], "ground_state": {"method": "r²SCAN+rVV10", "program": "dft", "energy_above_hull_meV_per_atom": 5, "magnetic_order": "none"}, "notes_on_the_results": {"notes": ["Of the 0.08 that the ions add to the mean permittivity, 0.08 comes from the vibration at 384 cm⁻¹ (kinetic energy 60% S and 40% Mo). The polar vibrations' mean frequency, weighted by what each adds and taken over inverse squares, is 388 cm⁻¹.", "The lowest optical vibration's kinetic energy is 60% Mo and 40% S, and the highest one's 61% S and 39% Mo.", "The structure's symmetry forbids piezoelectricity.", "The remaining notes are on the crystal's structure and ground state.", "The crystal lies 5 meV per atom above another structure of this formula, a measured one (COD 1531960) in space group P6_3/mmc too but with its atoms arranged differently.", "At its size, the gap in r²SCAN+rVV10 is typically 20 to 40% too narrow, by our tests, and can be under half the real one."]}, "run_times": {"this_property": ["r²SCAN+rVV10 finite-difference Γ-point phonons with their ground state (6 atoms, 243 k-points): 31 s on 16 vCPUs (Intel Xeon).", "r²SCAN DFPT permittivity and Born charges with their ground state (6 atoms, 243 k-points, 400-point k-mesh for the field's response in a reduced basis): 1.9 min on 4 vCPUs (AMD EPYC).", "Together these used 16 vCPU-minutes."]}}